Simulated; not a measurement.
{"formula": "Y5Mo2O12", "space_group": "C2/m", "property": "surface energy and band edges", "of": {"face": "(0 0 1)", "terminations": ["Y, with 2 O at 0.46 Å beneath it as cut", "O, with YO at 0.18 Å beneath it as cut"]}, "method": {"name": "r²SCAN+U (U = 2.7 eV on Mo) on a slab, with HSE06 for the band edges that are marked so", "program": "dft"}, "notes": ["The cut breaks 17.1 Y–O (2.22 to 2.44 Å) bonds per nm², for the two new faces together.", "The slab's two sides differ, so its energy and stress are their means, and any pair of numbers is in the order of the terminations.", "With a U, the d or f electrons at a face may have several states, and no other was sought.", "The slab is bare and stoichiometric. A learned potential (PET-OMat) chose its cut and starting positions, from which r²SCAN+U relaxed it, with its middle held.", "The remaining notes are on the crystal's structure and ground state.", "r²SCAN+U can choose the wrong magnetic order, or give one to a crystal that really has none."], "caution": "Some of these results are doubtful; see the notes after them.", "structure": {"cell": {"a": 12.273, "b": 5.713, "c": 7.51, "beta": 108.03}, "sites": [["Y", "2a", 0, 0, 0], ["Y", "4i", 0.3056, 0, 0.1397], ["Y", "4i", 0.3148, 0, 0.6776], ["Mo", "4h", 0, 0.2171, 0.5], ["O", "4i", 0.0004, 0, 0.2953], ["O", "4i", 0.4993, 0, 0.3188], ["O", "8j", 0.1549, 0.2521, 0.0752], ["O", "8j", 0.1632, 0.2552, 0.5823]], "relaxed_in": "r²SCAN+U (U = 2.7 eV on Mo)", "starting_structure": "a measured one from the Crystallography Open Database", "slab": {"atoms": 57, "thickness_A": 21.4, "surface_cell": {"a": 5.71, "b": 6.77, "gamma": 115.0}}}, "values": {"mean_surface_energy_J_per_m2": null, "ionisation_energy_eV": null, "electron_affinity_eV": null}, "ground_state": {"method": "r²SCAN+U", "program": "dft", "energy_above_hull_meV_per_atom": 0, "magnetic_order": "ferromagnetic", "kind_of_order_is_decided_in_this_method": false}, "notes_on_the_results": {"notes": ["The slab, or the cell that it's set against, may not have kept the crystal's state of spins and orbitals, since the slab has under a quarter of that cell's gap. So its figures are unreliable, and none is given as a value.", "The remaining notes are on the crystal's structure and ground state.", "The magnetic order is undecided, since the lowest states are too close to rank with confidence.", "The gap depends on the order: in r²SCAN+U and on the same k-points, another state, with opposed spins and no net moment, has a gap that is 0.05 eV wider.", "Where a spin is spread over several atoms, as here, the gap in r²SCAN+U was mostly from a tenth to nearly all of HSE06's in our tests."], "on_the_method": {"known_error": "None applies, since it gives no value."}}, "run_times": {"this_property": ["The learned potential PET-OMat, first guess at the structure, which DFT may not use (19 atoms): 11 s on 4 vCPUs (Intel Xeon).", "The learned potential PET-OMat, screening and relaxations of candidate slabs, 3 runs (at most 96 atoms): from 62 s (1 face) to 9.3 min (14 faces) on 16 vCPUs (AMD EPYC), summing to 15 min.", "r²SCAN+U relaxation in a fixed cell, 6 runs (spin-polarised, cell with vacuum): from 13 min (38 atoms, 16 k-points, 10 steps) to 60 min (57 atoms, 49 k-points, 7 steps) on 16 vCPUs, summing to 2.7 h.", "r²SCAN+U relaxation in a fixed cell, 2 runs (spin-polarised, cell with vacuum): 36 min (95 atoms, 30 k-points, 8 steps) and 36 min (114 atoms, 8 k-points, 12 steps) on 32 vCPUs (AMD EPYC).", "r²SCAN+U single point, 9 runs (spin-polarised): from 34 s (19 atoms, 5×5×5 k-mesh) to 16 min (38 atoms, 100 k-points, cell with vacuum) on 16 vCPUs, summing to 46 min.", "r²SCAN+U single point, 4 runs (spin-polarised, cell with vacuum): from 5.7 min (57 atoms, 56 k-points) to 20 min (57 atoms, 100 k-points) on 32 vCPUs, summing to 40 min.", "r²SCAN+U single point with band energies (114 atoms, 15 k-points, bands at 17 k-points, spin-polarised, cell with vacuum): 17 min on 32 vCPUs (Intel Xeon).", "r²SCAN+U single point with band energies (19 atoms, 30 k-points, bands at 1 k-point, spin-polarised): 41 s on 4 vCPUs (Intel Xeon).", "r²SCAN+U single point with band energies (19 atoms, 75 k-points, bands at 1 k-point, spin-polarised): 27 s on 16 vCPUs (AMD EPYC).", "HSE06 single point with band energies (19 atoms, 30 k-points, bands at 5 k-points, spin-polarised): 2.5 min on 16 vCPUs (AMD EPYC).", "PBEsol+U single point (19 atoms, 12 k-points, spin-polarised): 19 s on 4 vCPUs (AMD EPYC).", "HSE06 single point, 2 runs (spin-polarised): 87 s (19 atoms, 30 k-points) and 83 min (38 atoms, 16 k-points, cell with vacuum) on 16 vCPUs (AMD EPYC).", "HSE06 single point (76 atoms, 6 k-points, spin-polarised, cell with vacuum): 2.3 h on 32 vCPUs (Intel Xeon).", "r²SCAN+U single point, with its SCF unconverged, 2 runs (95 atoms, 56 k-points, spin-polarised, cell with vacuum): 40 min to 1.8 h each on 32 vCPUs (AMD EPYC).", "r²SCAN+U single point, out of memory (95 atoms, 56 k-points, spin-polarised, cell with vacuum): 20 s on 32 vCPUs (AMD EPYC).", "Together these used 306 vCPU-hours.", "These runs were for 3 cuts of its faces together."]}}